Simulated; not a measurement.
{"material": "amorphous Ti₀.₉Zr₀.₁O₂ on GaSb", "family": "amorphous insulators on silicon, germanium and other cubic channels", "design": {"channel": "GaSb", "host": "Ti", "guest": "Zr", "share": 0.1, "nitrogen": 0}, "what": "one periodic stack of amorphous Ti₀.₉Zr₀.₁O₂ and GaSb(001), with two interfaces", "formula": "Ga48Ti47Zr5O116Sb40", "method": "A stack is periodic, with two abrupt interfaces on GaSb(001), and has no native oxide, interlayer, hydrogen or fixed charge. Both of the channel's faces end in Ga. The insulator has just enough extra anions to take the electrons of the faces' cut bonds. The insulator was melted and quenched between the faces by the learned potential PET-MAD, with every mass set to 25 u, under restraints that keep the channel whole, its back bonds free of anions, the anions apart and the film unpolarised. Then r²SCAN relaxed it for up to about eight steps at one k-point, with the channel's inner planes held, and lined up the two sides by the potentials at their atoms. The insulator's edges are medians over 6 cells of the glass alone, which PET-MAD quenched and r²SCAN relaxed. They are from PBE0 with 1/ε∞ of exact exchange, in one snapshot of PET-MAD's zero-point and 300 K vibrations. The channel's edges are HSE06's at r²SCAN's lattice, with the valence edge raised as spin–orbit coupling raises r²SCAN's. The code is our DFT code, but for the channel's lattice and spin–orbit shift and the glass's ε∞, which are VASP's.", "check_against_measurements": {"summary": "This method failed its check, against internal photoemission from one group on 12 channels and photoemission from seven groups on silicon. Between channels, a change in the insulator's conduction edge over the channel's valence edge was 0.68 eV off (root mean square), where 0.5 was allowed and predicting no change gives 0.70. A change of insulator was 0.69 eV off for electrons, against 0.64, and 0.87 for holes, against 0.92. Without silica, both were about twice as far off as predicting no change. Against internal photoemission, the conduction edges of insulators other than silica lay 0.5 eV too low on silicon, on average, and 0.5 eV too high on germanium. Barriers for holes were 0.7 eV too high on average, and Al₂O₃'s and HfO₂'s on silicon 0.9 to 2.3 eV too high. Nine of the alloy channels weren't compared, SiGe among them. The channel's gap, which the barrier for electrons subtracts, is unchecked, as are the density, the permittivity and the bonds.", "properties": {}}, "caveats": ["The potential feels no long-range field, and it sets where the ions near the interface end up, and so the interface's dipole. Melting eight pairs again in r²SCAN moved their mean barriers by up to 0.7 eV, and the standard errors leave that out.", "A stack has a gap if r²SCAN gives it over 0.3 eV at its one k-point. The others are averaged in, and the mean is unsound if they are the majority.", "By our own rule, a cell is partly crystallised if its cations' strongest Bragg peak is over half a perfect crystal's. Glassy ones have 0.15 to 0.4 of it, and some lie between.", "The hybrid's gaps of these glasses can miss those of real films by about 2 eV either way. Silica's is 9.9 eV against a measured 8.9 (Afanas'ev and Stesmans, 2000)."], "this_stack": {"electron_barrier_ev": 0.585, "hole_barrier_ev": 3.735, "r2scan_gap_at_one_k_point_ev": 0.499}, "mean_of_all_stacks": {"electron_barrier_ev": 0.748, "hole_barrier_ev": 3.571, "percent_with_a_gap": 90.0}, "partly_crystallised": false, "strongest_bragg_peak_of_the_cations": 0.138, "mean_atom_of_the_channel_faces": {"bonds_to_insulator_anions": 2.0, "bonds_to_insulator_cations": 0.125, "bonds_along_the_face": 0.0, "share_with_under_four_bonds": 0.062}, "largest_force_left_ev_angstrom": 0.451, "quench_ps": 13.8, "structure_from_learned_potential": {"lattice_angstrom": [[12.272, 0.0, 0.0], [0.0, 12.272, 0.0], [0.0, 0.0, 33.188]], "sites_fractional": [["Ga", 0.9713, 0.9731, 0.4677], ["Ga", 0.2743, 0.2899, 0.4672], ["Ga", 0.0453, 0.5428, 0.4741], ["Ga", 0.2336, 0.7366, 0.4644], ["Ga", 0.5051, 0.0117, 0.4452], ["Ga", 0.6924, 0.2189, 0.46], ["Ga", 0.4685, 0.4808, 0.4663], ["Ga", 0.7782, 0.7787, 0.4612], ["Sb", 0.1272, 0.39, 0.4214], ["Sb", 0.3608, 0.1385, 0.4137], ["Sb", 0.1187, 0.8755, 0.4183], ["Sb", 0.3731, 0.6271, 0.4177], ["Sb", 0.6137, 0.3804, 0.417], ["Sb", 0.8687, 0.126, 0.4221], ["Sb", 0.6364, 0.8733, 0.4107], ["Sb", 0.8856, 0.6243, 0.4218], ["Ga", 0.9999, 0.2541, 0.3748], ["Ga", 0.246, 0.9991, 0.3708], ["Ga", 0.9992, 0.749, 0.3711], ["Ga", 0.2503, 0.5025, 0.3708], ["Ga", 0.498, 0.2511, 0.3693], ["Ga", 0.7577, 0.0062, 0.369], ["Ga", 0.4997, 0.7483, 0.3703], ["Ga", 0.7531, 0.5014, 0.373], ["Sb", 0.125, 0.125, 0.3236], ["Sb", 0.375, 0.375, 0.3236], ["Sb", 0.125, 0.625, 0.3236], ["Sb", 0.375, 0.875, 0.3236], ["Sb", 0.625, 0.125, 0.3236], ["Sb", 0.875, 0.375, 0.3236], ["Sb", 0.625, 0.625, 0.3236], ["Sb", 0.875, 0.875, 0.3236], ["Ga", 0.0, 0.0, 0.2773], ["Ga", 0.25, 0.25, 0.2773], ["Ga", 0.0, 0.5, 0.2773], ["Ga", 0.25, 0.75, 0.2773], ["Ga", 0.5, 0.0, 0.2773], ["Ga", 0.75, 0.25, 0.2773], ["Ga", 0.5, 0.5, 0.2773], ["Ga", 0.75, 0.75, 0.2773], ["Sb", 0.125, 0.375, 0.2311], ["Sb", 0.375, 0.125, 0.2311], ["Sb", 0.125, 0.875, 0.2311], ["Sb", 0.375, 0.625, 0.2311], ["Sb", 0.625, 0.375, 0.2311], ["Sb", 0.875, 0.125, 0.2311], ["Sb", 0.625, 0.875, 0.2311], ["Sb", 0.875, 0.625, 0.2311], ["Ga", 0.0, 0.25, 0.1849], ["Ga", 0.25, 0.0, 0.1849], ["Ga", 0.0, 0.75, 0.1849], ["Ga", 0.25, 0.5, 0.1849], ["Ga", 0.5, 0.25, 0.1849], ["Ga", 0.75, 0.0, 0.1849], ["Ga", 0.5, 0.75, 0.1849], ["Ga", 0.75, 0.5, 0.1849], ["Sb", 0.125, 0.125, 0.1387], ["Sb", 0.375, 0.375, 0.1387], ["Sb", 0.125, 0.625, 0.1387], ["Sb", 0.375, 0.875, 0.1387], ["Sb", 0.625, 0.125, 0.1387], ["Sb", 0.875, 0.375, 0.1387], ["Sb", 0.625, 0.625, 0.1387], ["Sb", 0.875, 0.875, 0.1387], ["Ga", 0.0045, 0.9967, 0.0911], ["Ga", 0.2424, 0.2619, 0.094], ["Ga", 0.9985, 0.4986, 0.0899], ["Ga", 0.2513, 0.753, 0.0896], ["Ga", 0.5097, 0.9897, 0.0954], ["Ga", 0.7552, 0.2496, 0.0896], ["Ga", 0.5065, 0.4917, 0.0887], ["Ga", 0.7468, 0.7515, 0.0933], ["Sb", 0.136, 0.3878, 0.0421], ["Sb", 0.3738, 0.1222, 0.06], ["Sb", 0.12, 0.8691, 0.0412], ["Sb", 0.3908, 0.6328, 0.0428], ["Sb", 0.6299, 0.3639, 0.0386], ["Sb", 0.8974, 0.1341, 0.0439], ["Sb", 0.6152, 0.8607, 0.0466], ["Sb", 0.8664, 0.6274, 0.0459], ["Ga", 0.0712, 0.2212, 0.996], ["Ga", 0.2518, 0.0172, 0.0091], ["Ga", 0.9506, 0.7752, 0.9962], ["Ga", 0.2548, 0.5345, 0.9935], ["Ga", 0.509, 0.195, 0.0066], ["Ga", 0.7804, 0.9682, 0.0183], ["Ga", 0.522, 0.6907, 0.9802], ["Ga", 0.7425, 0.5195, 0.9929], ["O", 0.0084, 0.7292, 0.6496], ["O", 0.0279, 0.2996, 0.6786], ["O", 0.5917, 0.361, 0.6006], ["O", 0.6483, 0.1684, 0.5838], ["O", 0.8565, 0.8842, 0.9851], ["Zr", 0.3016, 0.1156, 0.9264], ["Ti", 0.1806, 0.173, 0.7945], ["O", 0.5698, 0.0647, 0.9861], ["O", 0.6841, 0.9004, 0.5875], ["Ti", 0.6218, 0.0967, 0.5327], ["Ti", 0.9853, 0.4202, 0.7066], ["Ti", 0.4028, 0.8832, 0.5262], ["O", 0.426, 0.4447, 0.8874], ["O", 0.7292, 0.8631, 0.7443], ["O", 0.1706, 0.6439, 0.7848], ["O", 0.5599, 0.0973, 0.808], ["O", 0.8471, 0.999, 0.7849], ["Ti", 0.5839, 0.0518, 0.8698], ["Ti", 0.1173, 0.9482, 0.8677], ["O", 0.9695, 0.4804, 0.5146], ["Ti", 0.8276, 0.3552, 0.7894], ["Ti", 0.4043, 0.3488, 0.9343], ["O", 0.8697, 0.8758, 0.4875], ["Ti", 0.6406, 0.5577, 0.829], ["O", 0.8732, 0.3732, 0.7394], ["O", 0.3541, 0.9879, 0.967], ["O", 0.9373, 0.5396, 0.6815], ["O", 0.5969, 0.6452, 0.8764], ["Ti", 0.4203, 0.8493, 0.8193], ["O", 0.5415, 0.8213, 0.9492], ["O", 0.4373, 0.3244, 0.6579], ["Ti", 0.5966, 0.1724, 0.7056], ["O", 0.7779, 0.8244, 0.8732], ["Ti", 0.3252, 0.3539, 0.6892], ["O", 0.8607, 0.5819, 0.5906], ["Zr", 0.4213, 0.7702, 0.7255], ["Ti", 0.7738, 0.8782, 0.5439], ["O", 0.57, 0.0933, 0.655], ["O", 0.1478, 0.8478, 0.9063], ["O", 0.7389, 0.0153, 0.5254], ["O", 0.3506, 0.6165, 0.7455], ["Ti", 0.1876, 0.7143, 0.5551], ["O", 0.1335, 0.8894, 0.7377], ["O", 0.4403, 0.9071, 0.4762], ["Ti", 0.3425, 0.6006, 0.6389], ["O", 0.4447, 0.6163, 0.9387], ["O", 0.8434, 0.3366, 0.5784], ["O", 0.4502, 0.1336, 0.7273], ["O", 0.3712, 0.7273, 0.6666], ["O", 0.6451, 0.4451, 0.8679], ["O", 0.7001, 0.0924, 0.7341], ["O", 0.4688, 0.5346, 0.6354], ["O", 0.1956, 0.0865, 0.5867], ["O", 0.2156, 0.8626, 0.6556], ["Zr", 0.8407, 0.9681, 0.7181], ["O", 0.1027, 0.6504, 0.8692], ["O", 0.374, 0.9248, 0.7053], ["O", 0.2589, 0.226, 0.6945], ["O", 0.4201, 0.2179, 0.9617], ["O", 0.6316, 0.282, 0.6712], ["O", 0.7077, 0.6858, 0.8067], ["O", 0.268, 0.5039, 0.6765], ["Ti", 0.5467, 0.2233, 0.6201], ["O", 0.4236, 0.1882, 0.5922], ["O", 0.77, 0.4921, 0.8049], ["O", 0.1067, 0.4683, 0.7345], ["O", 0.4479, 0.0493, 0.903], ["Ti", 0.8722, 0.4708, 0.5542], ["O", 0.7562, 0.9594, 0.6669], ["O", 0.2787, 0.7919, 0.5149], ["O", 0.7823, 0.7136, 0.6589], ["O", 0.9488, 0.3367, 0.8184], ["O", 0.13, 0.0476, 0.8148], ["O", 0.3402, 0.0367, 0.6429], ["Ti", 0.506, 0.4188, 0.757], ["O", 0.4992, 0.0199, 0.5496], ["Ti", 0.0672, 0.1711, 0.703], ["Ti", 0.0904, 0.8322, 0.6894], ["O", 0.6875, 0.2436, 0.5155], ["O", 0.3227, 0.4232, 0.9665], ["Zr", 0.3372, 0.352, 0.842], ["Ti", 0.2134, 0.929, 0.7821], ["O", 0.0012, 0.2775, 0.9527], ["O", 0.985, 0.5596, 0.8095], ["O", 0.013, 0.432, 0.8868], ["O", 0.2764, 0.6408, 0.5913], ["O", 0.1862, 0.1308, 0.9775], ["O", 0.5656, 0.3863, 0.9385], ["Ti", 0.6485, 0.7549, 0.7575], ["O", 0.8415, 0.653, 0.742], ["O", 0.0549, 0.0248, 0.5088], ["O", 0.5285, 0.8724, 0.6513], ["O", 0.2527, 0.0655, 0.7537], ["O", 0.5345, 0.5383, 0.7941], ["Ti", 0.3794, 0.8826, 0.6453], ["O", 0.5382, 0.5652, 0.5034], ["O", 0.3808, 0.3765, 0.4861], ["O", 0.0268, 0.9305, 0.638], ["Ti", 0.8521, 0.9101, 0.8371], ["O", 0.093, 0.2172, 0.755], ["Zr", 0.6301, 0.8087, 0.8933], ["Ti", 0.5058, 0.977, 0.9506], ["Ti", 0.1721, 0.0897, 0.5295], ["O", 0.145, 0.8492, 0.5796], ["O", 0.3048, 0.0218, 0.5279], ["O", 0.7029, 0.4967, 0.6489], ["Ti", 0.3172, 0.0741, 0.7027], ["O", 0.1452, 0.6428, 0.4953], ["Ti", 0.6579, 0.323, 0.8985], ["Ti", 0.5934, 0.6698, 0.5341], ["O", 0.1861, 0.0615, 0.8922], ["O", 0.5218, 0.8253, 0.7754], ["O", 0.5398, 0.8882, 0.8542], ["O", 0.6405, 0.599, 0.9628], ["O", 0.9892, 0.7198, 0.9474], ["Ti", 0.1591, 0.9841, 0.629], ["O", 0.7998, 0.2997, 0.9066], ["O", 0.9467, 0.0919, 0.7086], ["O", 0.5742, 0.2782, 0.7499], ["Ti", 0.3158, 0.6334, 0.8012], ["O", 0.1338, 0.8421, 0.8229], ["Ti", 0.3614, 0.058, 0.5819], ["Ti", 0.4696, 0.194, 0.7831], ["O", 0.167, 0.3217, 0.8275], ["Ti", 0.8999, 0.6868, 0.6873], ["Ti", 0.8535, 0.633, 0.7934], ["O", 0.4789, 0.3313, 0.8108], ["Ti", 0.7039, 0.3273, 0.5623], ["O", 0.9219, 0.7643, 0.8138], ["O", 0.3163, 0.2667, 0.8968], ["O", 0.1419, 0.6919, 0.7049], ["O", 0.3167, 0.8081, 0.7741], ["O", 0.5592, 0.4691, 0.7111], ["O", 0.3308, 0.1996, 0.8078], ["Ti", 0.7419, 0.6132, 0.6199], ["O", 0.3279, 0.9573, 0.8245], ["O", 0.0539, 0.6743, 0.5694], ["Ti", 0.0681, 0.7019, 0.8212], ["O", 0.3798, 0.7168, 0.8403], ["O", 0.6337, 0.6442, 0.5858], ["O", 0.5989, 0.1975, 0.8815], ["O", 0.8932, 0.8465, 0.5721], ["O", 0.3692, 0.3801, 0.7414], ["Ti", 0.1146, 0.7063, 0.9224], ["Ti", 0.0108, 0.7965, 0.5988], ["O", 0.7317, 0.4594, 0.5369], ["Ti", 0.5728, 0.4349, 0.6567], ["O", 0.4928, 0.7717, 0.5401], ["O", 0.7577, 0.2286, 0.8011], ["O", 0.726, 0.018, 0.8435], ["O", 0.1991, 0.2172, 0.5069], ["O", 0.5693, 0.7035, 0.7169], ["Ti", 0.2026, 0.578, 0.7259], ["Ti", 0.9189, 0.3728, 0.927], ["O", 0.849, 0.4645, 0.9595], ["O", 0.1948, 0.6277, 0.9572], ["O", 0.1557, 0.0618, 0.678], ["O", 0.2996, 0.5005, 0.8217], ["Ti", 0.5364, 0.5356, 0.9124], ["O", 0.94, 0.8342, 0.7094], ["O", 0.7125, 0.7553, 0.5133], ["Ti", 0.0513, 0.4259, 0.8356], ["O", 0.6364, 0.9766, 0.9138], ["Ti", 0.6401, 0.9581, 0.6357], ["Ti", 0.7242, 0.0892, 0.7923], ["O", 0.5878, 0.11, 0.4753], ["O", 0.367, 0.8997, 0.5901], ["O", 0.9657, 0.9555, 0.8647]]}, "structure_after_r2scan": {"lattice_angstrom": [[12.272, 0.0, 0.0], [0.0, 12.272, 0.0], [0.0, 0.0, 33.188]], "sites_fractional": [["Ga", 0.9705, 0.9732, 0.4649], ["Ga", 0.274, 0.2904, 0.4657], ["Ga", 0.0386, 0.5369, 0.4669], ["Ga", 0.2288, 0.7304, 0.4627], ["Ga", 0.502, 0.0165, 0.4479], ["Ga", 0.6954, 0.22, 0.4657], ["Ga", 0.4678, 0.4797, 0.4647], ["Ga", 0.7759, 0.7776, 0.4579], ["Sb", 0.1278, 0.3864, 0.4191], ["Sb", 0.3616, 0.1408, 0.414], ["Sb", 0.1189, 0.8743, 0.4182], ["Sb", 0.3726, 0.6265, 0.4172], ["Sb", 0.6167, 0.377, 0.4191], ["Sb", 0.8649, 0.1274, 0.4231], ["Sb", 0.6314, 0.8783, 0.4121], ["Sb", 0.8838, 0.6261, 0.4189], ["Ga", 0.9978, 0.2523, 0.374], ["Ga", 0.2472, 0.9997, 0.3707], ["Ga", 0.0004, 0.7504, 0.3696], ["Ga", 0.2507, 0.5025, 0.3698], ["Ga", 0.4999, 0.2519, 0.3694], ["Ga", 0.7566, 0.0064, 0.3692], ["Ga", 0.4997, 0.7494, 0.3702], ["Ga", 0.7513, 0.4987, 0.3724], ["Sb", 0.125, 0.125, 0.3236], ["Sb", 0.375, 0.375, 0.3236], ["Sb", 0.125, 0.625, 0.3236], ["Sb", 0.375, 0.875, 0.3236], ["Sb", 0.625, 0.125, 0.3236], ["Sb", 0.875, 0.375, 0.3236], ["Sb", 0.625, 0.625, 0.3236], ["Sb", 0.875, 0.875, 0.3236], ["Ga", 0.0, 0.0, 0.2773], ["Ga", 0.25, 0.25, 0.2773], ["Ga", 0.0, 0.5, 0.2773], ["Ga", 0.25, 0.75, 0.2773], ["Ga", 0.5, 0.0, 0.2773], ["Ga", 0.75, 0.25, 0.2773], ["Ga", 0.5, 0.5, 0.2773], ["Ga", 0.75, 0.75, 0.2773], ["Sb", 0.125, 0.375, 0.2311], ["Sb", 0.375, 0.125, 0.2311], ["Sb", 0.125, 0.875, 0.2311], ["Sb", 0.375, 0.625, 0.2311], ["Sb", 0.625, 0.375, 0.2311], ["Sb", 0.875, 0.125, 0.2311], ["Sb", 0.625, 0.875, 0.2311], ["Sb", 0.875, 0.625, 0.2311], ["Ga", 0.0, 0.25, 0.1849], ["Ga", 0.25, 0.0, 0.1849], ["Ga", 0.0, 0.75, 0.1849], ["Ga", 0.25, 0.5, 0.1849], ["Ga", 0.5, 0.25, 0.1849], ["Ga", 0.75, 0.0, 0.1849], ["Ga", 0.5, 0.75, 0.1849], ["Ga", 0.75, 0.5, 0.1849], ["Sb", 0.125, 0.125, 0.1387], ["Sb", 0.375, 0.375, 0.1387], ["Sb", 0.125, 0.625, 0.1387], ["Sb", 0.375, 0.875, 0.1387], ["Sb", 0.625, 0.125, 0.1387], ["Sb", 0.875, 0.375, 0.1387], ["Sb", 0.625, 0.625, 0.1387], ["Sb", 0.875, 0.875, 0.1387], ["Ga", 0.0042, 0.9964, 0.0915], ["Ga", 0.2415, 0.2636, 0.094], ["Ga", 0.9968, 0.4993, 0.0898], ["Ga", 0.2509, 0.7534, 0.09], ["Ga", 0.509, 0.9892, 0.0951], ["Ga", 0.7547, 0.2508, 0.0897], ["Ga", 0.5048, 0.4924, 0.089], ["Ga", 0.748, 0.7499, 0.0927], ["Sb", 0.1318, 0.3873, 0.0413], ["Sb", 0.3705, 0.1207, 0.0597], ["Sb", 0.1178, 0.8672, 0.0408], ["Sb", 0.3873, 0.6319, 0.0424], ["Sb", 0.6254, 0.3622, 0.0382], ["Sb", 0.8947, 0.1313, 0.0433], ["Sb", 0.6152, 0.8593, 0.0451], ["Sb", 0.8655, 0.626, 0.0438], ["Ga", 0.0613, 0.2191, 0.9969], ["Ga", 0.2467, 0.0173, 0.0094], ["Ga", 0.9524, 0.7749, 0.9948], ["Ga", 0.2489, 0.5337, 0.994], ["Ga", 0.5018, 0.1958, 0.0061], ["Ga", 0.7807, 0.9657, 0.0171], ["Ga", 0.5168, 0.6946, 0.9806], ["Ga", 0.735, 0.5158, 0.9932], ["O", 0.9947, 0.7318, 0.6457], ["O", 0.0129, 0.3015, 0.6774], ["O", 0.619, 0.3357, 0.5992], ["O", 0.6472, 0.1082, 0.5934], ["O", 0.8562, 0.8815, 0.9838], ["Zr", 0.2915, 0.1185, 0.9276], ["Ti", 0.1757, 0.1798, 0.795], ["O", 0.5612, 0.0656, 0.9842], ["O", 0.7047, 0.8821, 0.5869], ["Ti", 0.6182, 0.086, 0.5351], ["Ti", 0.9724, 0.4256, 0.7037], ["Ti", 0.3905, 0.8771, 0.5237], ["O", 0.4217, 0.4432, 0.8868], ["O", 0.7189, 0.8598, 0.7439], ["O", 0.1608, 0.6428, 0.7817], ["O", 0.5543, 0.0965, 0.8089], ["O", 0.8421, 0.9923, 0.7856], ["Ti", 0.5719, 0.0544, 0.8694], ["Ti", 0.1344, 0.9467, 0.8649], ["O", 0.9562, 0.4777, 0.5073], ["Ti", 0.823, 0.3543, 0.7894], ["Ti", 0.4003, 0.3507, 0.9339], ["O", 0.8689, 0.8738, 0.4844], ["Ti", 0.6324, 0.5586, 0.8294], ["O", 0.8666, 0.3763, 0.739], ["O", 0.3459, 0.988, 0.9658], ["O", 0.9263, 0.5395, 0.675], ["O", 0.5879, 0.6468, 0.8751], ["Ti", 0.3937, 0.8547, 0.821], ["O", 0.5338, 0.8211, 0.9475], ["O", 0.4584, 0.3173, 0.6555], ["Ti", 0.5997, 0.1728, 0.7073], ["O", 0.7683, 0.8228, 0.8721], ["Ti", 0.3426, 0.3637, 0.6843], ["O", 0.8557, 0.6262, 0.588], ["Zr", 0.4084, 0.7787, 0.7246], ["Ti", 0.7844, 0.8687, 0.5396], ["O", 0.5538, 0.099, 0.6613], ["O", 0.1598, 0.8457, 0.9029], ["O", 0.7313, 0.0041, 0.5234], ["O", 0.3393, 0.6262, 0.7438], ["Ti", 0.1857, 0.6753, 0.5507], ["O", 0.1126, 0.9008, 0.731], ["O", 0.423, 0.9095, 0.474], ["Ti", 0.3514, 0.5983, 0.6373], ["O", 0.4382, 0.6187, 0.9379], ["O", 0.8719, 0.3654, 0.5775], ["O", 0.4495, 0.1366, 0.7304], ["O", 0.374, 0.7328, 0.6624], ["O", 0.64, 0.4466, 0.8681], ["O", 0.6957, 0.0867, 0.736], ["O", 0.4723, 0.5213, 0.6395], ["O", 0.1885, 0.0878, 0.585], ["O", 0.209, 0.8732, 0.6536], ["Zr", 0.8283, 0.9644, 0.717], ["O", 0.1024, 0.6489, 0.8674], ["O", 0.3793, 0.9302, 0.7005], ["O", 0.2825, 0.2369, 0.6916], ["O", 0.4117, 0.2181, 0.9612], ["O", 0.6502, 0.2797, 0.6737], ["O", 0.6995, 0.6831, 0.8039], ["O", 0.2698, 0.5091, 0.674], ["Ti", 0.5515, 0.209, 0.6213], ["O", 0.4359, 0.1795, 0.589], ["O", 0.7621, 0.4893, 0.8054], ["O", 0.0944, 0.4764, 0.7297], ["O", 0.4389, 0.0526, 0.9021], ["Ti", 0.897, 0.4994, 0.5545], ["O", 0.7506, 0.9728, 0.6644], ["O", 0.2739, 0.7742, 0.515], ["O", 0.763, 0.7111, 0.6618], ["O", 0.9452, 0.3334, 0.8175], ["O", 0.1196, 0.0529, 0.8101], ["O", 0.3311, 0.0407, 0.6399], ["Ti", 0.5134, 0.4209, 0.7563], ["O", 0.494, 0.0077, 0.5463], ["Ti", 0.0485, 0.176, 0.7041], ["Ti", 0.0742, 0.8385, 0.6799], ["O", 0.7003, 0.2403, 0.5234], ["O", 0.3212, 0.4256, 0.9663], ["Zr", 0.3342, 0.3521, 0.8431], ["Ti", 0.1844, 0.9316, 0.7753], ["O", 0.9915, 0.2767, 0.9533], ["O", 0.9777, 0.5546, 0.81], ["O", 0.0047, 0.4301, 0.8866], ["O", 0.283, 0.6164, 0.5883], ["O", 0.179, 0.1308, 0.9776], ["O", 0.5612, 0.386, 0.9387], ["Ti", 0.6284, 0.7617, 0.7598], ["O", 0.8524, 0.6413, 0.741], ["O", 0.0511, 0.0253, 0.5073], ["O", 0.5255, 0.8933, 0.6381], ["O", 0.2537, 0.0639, 0.7515], ["O", 0.5264, 0.5407, 0.7939], ["Ti", 0.3795, 0.8866, 0.642], ["O", 0.5409, 0.5621, 0.5026], ["O", 0.377, 0.3795, 0.4856], ["O", 0.0271, 0.9473, 0.6428], ["Ti", 0.8527, 0.9068, 0.8377], ["O", 0.0967, 0.2252, 0.7527], ["Zr", 0.6198, 0.8124, 0.8912], ["Ti", 0.4973, 0.9777, 0.9497], ["Ti", 0.1646, 0.0947, 0.5278], ["O", 0.129, 0.7906, 0.5767], ["O", 0.2969, 0.0243, 0.5256], ["O", 0.7091, 0.4949, 0.64], ["Ti", 0.322, 0.0831, 0.7031], ["O", 0.1418, 0.6291, 0.4918], ["Ti", 0.6513, 0.3234, 0.8985], ["Ti", 0.592, 0.6699, 0.5319], ["O", 0.1756, 0.068, 0.8913], ["O", 0.5031, 0.8318, 0.7758], ["O", 0.5217, 0.8904, 0.853], ["O", 0.6319, 0.5961, 0.962], ["O", 0.9932, 0.7253, 0.9448], ["Ti", 0.1584, 0.0062, 0.6333], ["O", 0.7926, 0.2951, 0.9049], ["O", 0.9342, 0.0916, 0.7118], ["O", 0.5755, 0.2794, 0.7511], ["Ti", 0.3029, 0.6259, 0.7992], ["O", 0.1148, 0.8399, 0.8158], ["Ti", 0.3555, 0.0555, 0.5787], ["Ti", 0.4685, 0.1968, 0.7842], ["O", 0.1615, 0.3181, 0.8283], ["Ti", 0.8872, 0.6857, 0.6866], ["Ti", 0.8474, 0.628, 0.7928], ["O", 0.4743, 0.3352, 0.81], ["Ti", 0.7299, 0.349, 0.5614], ["O", 0.9117, 0.7573, 0.8138], ["O", 0.3102, 0.2671, 0.8968], ["O", 0.1386, 0.697, 0.6994], ["O", 0.3029, 0.8336, 0.7709], ["O", 0.5828, 0.4667, 0.7115], ["O", 0.3272, 0.1996, 0.8073], ["Ti", 0.7291, 0.626, 0.6175], ["O", 0.2881, 0.942, 0.8371], ["O", 0.0478, 0.6122, 0.564], ["Ti", 0.0599, 0.7, 0.8201], ["O", 0.3621, 0.7172, 0.8366], ["O", 0.6147, 0.6474, 0.5858], ["O", 0.588, 0.201, 0.8806], ["O", 0.9113, 0.8381, 0.5642], ["O", 0.3795, 0.3954, 0.7366], ["Ti", 0.1181, 0.7067, 0.9206], ["Ti", 0.9927, 0.7372, 0.5898], ["O", 0.7468, 0.4824, 0.5403], ["Ti", 0.591, 0.4237, 0.6585], ["O", 0.4925, 0.7735, 0.5342], ["O", 0.7563, 0.2271, 0.8014], ["O", 0.7201, 0.018, 0.8444], ["O", 0.1934, 0.2214, 0.5053], ["O", 0.5556, 0.7106, 0.7174], ["Ti", 0.1934, 0.5842, 0.7216], ["Ti", 0.9099, 0.3694, 0.9267], ["O", 0.838, 0.4634, 0.9573], ["O", 0.1943, 0.6261, 0.9555], ["O", 0.1557, 0.088, 0.6795], ["O", 0.2876, 0.495, 0.8198], ["Ti", 0.5351, 0.5399, 0.9147], ["O", 0.9258, 0.83, 0.7064], ["O", 0.7171, 0.748, 0.5116], ["Ti", 0.045, 0.4241, 0.8361], ["O", 0.6263, 0.9768, 0.9123], ["Ti", 0.649, 0.9715, 0.626], ["Ti", 0.7238, 0.085, 0.7944], ["O", 0.583, 0.1174, 0.4795], ["O", 0.3519, 0.9015, 0.5864], ["O", 0.9713, 0.9456, 0.862]]}, "definitions": "The barrier for holes is the channel's valence edge less the insulator's, and that for electrons is the insulator's conduction edge less the channel's. By our own rule, the glass's valence edge passes over one filled level for every 20 anions, which in oxides usually puts it 0.2 to 0.7 eV under the highest, and with nitrogen can put it further. Its conduction edge passes over up to as many empty levels that are spread over fewer than ten atoms.", "run_times": ["r²SCAN and HSE06 on the channel's crystal in our DFT code (8 atoms): 64 s on 16 vCPUs (AMD EPYC).", "melt, quench and vibrations of the glass with PET-MAD, 6 runs (102 atoms): 1,871 to 3,181 s each on 4 vCPUs (AMD EPYC).", "r²SCAN relaxation of the glass in our DFT code, 6 runs (102 atoms): 281 to 571 s each on 16 vCPUs (AMD EPYC, Intel Xeon).", "levels of the glass in our DFT code, once with HSE06 and twice with dielectric-dependent PBE0, 6 runs (102 atoms): 290 to 470 s each on 16 vCPUs (AMD EPYC, Intel Xeon).", "melt and quench of the insulator on the channel with PET-MAD, 10 runs (256 atoms): 940 to 3,460 s each on 16 vCPUs (AMD EPYC, Intel Xeon).", "r²SCAN relaxation of the stack in our DFT code, 10 runs (256 atoms): 298 to 806 s each on 16 vCPUs (AMD EPYC, Intel Xeon)."]}